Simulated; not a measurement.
{"formula": "Sr2LaAgSe4", "space_group": "P2/m", "property": "spin–orbit splittings at the band edges", "method": {"name": "r²SCAN with spin–orbit coupling", "program": "dft", "known_error": "In our tests on 11 semiconductors with no atom heavier than tellurium, r²SCAN's split-off energies were typically 5% under the measured ones (in Carrier and Wei, arXiv:cond-mat/0403409), while its gaps are usually too narrow, and its spin splittings have had only one test against measurement (Sakano et al., arXiv:1205.3005)."}, "notes": ["The bands, and so the gap, were made self-consistent with spin–orbit coupling, with no atom moved.", "The crystal has an inversion, which with time reversal keeps every level twofold, so no band's spins are split.", "Coordinates of k are in the reciprocal axes of the conventional cell.", "The remaining notes are on the crystal's structure and ground state.", "r²SCAN+rVV10 puts Cu's and Ag's filled d levels too high, so such a compound's gap is typically 0.6 to 1.1 eV too narrow, and can close."], "structure": {"cell": {"a": 7.376, "b": 4.361, "c": 7.502, "beta": 109.86}, "sites": [["Ag", "1a", 0, 0, 0], ["Sr", "1f", 0, 0.5, 0.5], ["Sr", "1g", 0.5, 0, 0.5], ["La", "1e", 0.5, 0.5, 0], ["Se", "2m", 0.2544, 0, 0.7573], ["Se", "2n", 0.2452, 0.5, 0.2365]], "relaxed_in": "r²SCAN+rVV10", "starting_structure": "a calculated one from the Alexandria database"}, "values": {"r²SCAN_gap_without_the_coupling_eV": 1.28, "r²SCAN_gap_with_the_coupling_eV": 1.27, "valence_top_at": "zone-boundary point k = (0.5, 0, 0)", "conduction_bottom_at": "Γ", "valence_spin_splitting_meV": 0, "valence_spin_splitting_coefficient_α_eV_Å": 0, "conduction_spin_splitting_meV": 0, "conduction_spin_splitting_coefficient_α_eV_Å": 0}, "ground_state": {"method": "r²SCAN+rVV10", "program": "dft", "energy_above_hull_meV_per_atom": 89, "magnetic_order": "none"}, "notes_on_the_results": {"notes": ["Without the coupling, neither edge is a threefold level that lies clear of the other bands, so no split-off energy is given."]}, "run_times": {"this_property": ["r²SCAN single point, 2 runs (8 atoms): 10 s (48 k-points) and 19 s (168 k-points) on 4 vCPUs (AMD EPYC).", "r²SCAN single point with band energies, 3 runs (8 atoms, 48 k-points): from 13 s (bands at 27 k-points) to 25 s (bands at 109 k-points) on 4 vCPUs (AMD EPYC), summing to 61 s.", "r²SCAN+SOC single point with band energies (8 atoms, 48 k-points, with a search for the band edges over many further k-points): 13 s on 16 vCPUs (AMD EPYC).", "Together these used 9.5 vCPU-minutes."]}}